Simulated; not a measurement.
{"material": "ScIn₃ on CdZnTe₂(110)", "family": "metallic compounds on III–V and II–VI semiconductors", "design": {"semiconductor": "CdZnTe2", "face": "(110)", "contact": "ScIn3"}, "name": "ScIn₃ on CdZnTe₂(110)", "semiconductor": "CdZnTe2", "semiconductor_face": "(110)", "contact": "ScIn3", "contact_structure": "relaxed from COD 1539387", "contact_space_group": "Pm-3m", "spin": "none, so any magnetic order is left out", "terminating_element": null, "segregated_element": null, "method": "Periodic cells of alternating semiconductor and contact, each with two interfaces and its own orientation of the contact, which takes the strain. The learned potential PET-MAD chose each cell's endings and arrangement. Our DFT code then relaxed all but the semiconductor's middle in r²SCAN (with that build's own PAW datasets, at 480 eV). That build's own runs of the bulk crystals set its energies and levels against tables of the crystals' lattices, energies of formation and HSE06 band edges. Those tables and the comparison with measurements were made beforehand, with older builds of our DFT code. A barrier joins r²SCAN's Fermi level to the bulk's HSE06 band edges through the electrostatic potential in that middle, with spin–orbit coupling in the valence edge. It and the interface energy are means of the cell's two interfaces. The interface energy is against the bulk semiconductor and the strained contact, whose strain energy is the learned potential's, at the chemical potentials given, which are in the middle of any range that is left free, and against the pure element for any added atoms. That with no reservoir has each cell at the potentials that favour it least, of those that the two crystals allow with the difference between the two mixed elements held as given. A relaxation has settled once its forces are under 0.12 eV/Å and the next step promises under 0.03 eV, or once they are under 0.35 eV/Å and two steps have gained under 0.03 eV.", "check_against_measurements": {"summary": "This method failed its comparison with measurements on such contacts. Against 47 published barriers of cleanly laid contacts on III–V crystals, nearly all pure metals and two on an antimony-covered face, it was 0.30 eV off (root mean square), and 0.19 eV too low on average. The difference between two contacts on one crystal was 0.22 eV off, which is worse than the 0.17 eV of predicting none, though the difference between two semiconductors under one metal did beat that. These compounds, the ordered alloys and interface energies are unchecked. So these values are this method's, and aren't known to be a real contact's.", "properties": {}}, "notes": ["every interface is clean and at 0 K; the search lets the outer 3 to 4 Å of each crystal mix, which for a reactive metal can take up most or all of the contact, as that may be only 11 Å thick", "the search is short and can miss the lowest arrangement, and the barriers have no image lowering or band bending", "the k-mesh is shifted to leave out the zone's centre, so states at a band's very edge aren't sampled; a negative barrier means that the Fermi level lies in the band, and its size is rough", "VASP supplied the band edges' small steps from the k-mesh to the true extrema, and the spin–orbit shift", "the two mixed elements' chemical potentials differ as the energies of formation of CdTe and ZnTe do, or as nearly as the contact allows", "CdZnTe₂ is an ordered crystal, which stands for the alloy with equal parts", "a parent compound's calculated gap is 0.2 to 0.4 eV too narrow, so this crystal's is probably narrower than the real alloy's", "the comparison with measurements above has no II–VI crystal; in a separate one, electron barriers on ZnS, ZnTe and CdTe were nearly 0.4 eV too low"], "caution": "Some of these results are doubtful; see the notes after them.", "electron_barrier_eV": 0.5, "hole_barrier_eV": 0.98, "hse06_band_gap_eV": 1.48, "interface_energy_J_per_m2": -0.04, "interface_energy_with_no_reservoir_J_per_m2": 0.63, "values_are": "means over the cells", "cells_without_a_result": 0, "barrier_standard_error_eV": 0.16, "barrier_standard_error_is": "from these cells' scatter", "chemical_potentials_against_the_elements_eV": {"Cd": -0.56, "Zn": -0.56, "Te": -0.56, "Sc": -0.81, "In": -0.27}, "cells": [{"contact_face": "(110)", "contact_strains_percent": [0.4, -0.5], "area_angstrom2": 57.0, "formula": "Cd12In26Sc12Te26Zn10", "electron_barrier_eV": 0.66, "hole_barrier_eV": 0.82, "interface_energy_J_per_m2": -0.21, "k_mesh": [4, 4, 1], "largest_force_eV_per_angstrom": 0.053, "relaxation_settled": true, "thickest_mixed_layer_angstrom": 0.1, "contact_atoms": 38, "contact_atoms_over_3.6_angstrom_from_the_semiconductors": 32, "structure_from_the_learned_potential": {"lattice_angstrom": [[4.468, 6.376, 0.0], [-4.468, 6.376, 0.0], [0.011, -0.035, 43.633]], "species": ["In", "In", "Sc", "Sc", "In", "In", "In", "In", "In", "Sc", "In", "Sc", "Te", "Te", "Sc", "Te", "Te", "Cd", "Cd", "Zn", "Te", "Zn", "Te", "Te", "Cd", "Te", "Cd", "Zn", "Te", "Zn", "Te", "Te", "Cd", "Te", "Cd", "Zn", "Te", "Zn", "Te", "Te", "Cd", "Te", "Cd", "Zn", "Te", "Zn", "Te", "Te", "Cd", "Te", "Cd", "Te", "Zn", "Zn", "Te", "Cd", "Te", "Te", "Cd", "Sc", "Te", "Te", "In", "Sc", "In", "Sc", "In", "In", "In", "In", "Sc", "Sc", "In", "In", "In", "In", "In", "In", "Sc", "Sc", "In", "In", "In", "In", "In", "In"], "cartesian_positions_angstrom": [[-0.014, 2.134, -17.517], [-0.008, 8.509, -17.515], [0.005, 5.323, -17.641], [-0.017, 11.7, -17.639], [-2.244, 6.861, -15.937], [-2.241, 3.783, -15.911], [2.227, 6.879, -15.848], [2.227, 3.755, -15.839], [0.02, 5.295, -14.324], [-0.01, 2.122, -14.306], [-0.037, 11.666, -14.319], [-0.002, 8.495, -14.305], [2.226, 8.502, -12.412], [-2.244, 8.065, -12.434], [-2.24, 5.107, -12.19], [-0.091, 5.015, -10.123], [0.086, 11.387, -10.118], [2.232, 3.336, -10.148], [-2.231, 3.136, -9.725], [-4.376, 6.354, -7.824], [-2.237, 7.938, -7.883], [-0.096, 6.352, -7.824], [2.232, 7.696, -7.71], [0.0, 11.288, -5.585], [2.234, 3.188, -5.585], [-0.0, 4.912, -5.585], [2.234, 9.564, -5.585], [-4.468, 6.376, -3.351], [-2.234, 7.841, -3.351], [0.0, 6.376, -3.351], [2.234, 7.841, -3.351], [0.0, 11.288, -1.117], [2.234, 3.188, -1.117], [-0.0, 4.912, -1.117], [2.234, 9.564, -1.117], [-4.468, 6.376, 1.117], [-2.234, 7.841, 1.117], [0.0, 6.376, 1.117], [2.234, 7.841, 1.117], [0.0, 11.288, 3.351], [2.234, 3.188, 3.351], [-0.0, 4.912, 3.351], [2.234, 9.564, 3.351], [-4.468, 6.376, 5.585], [-2.234, 7.841, 5.585], [0.0, 6.376, 5.585], [2.234, 7.841, 5.585], [0.023, 11.293, 7.824], [2.241, 3.209, 7.799], [-0.013, 4.918, 7.826], [2.242, 9.563, 7.791], [2.241, 7.702, 9.928], [-4.363, 6.37, 10.06], [-0.091, 6.37, 10.062], [-2.229, 7.957, 10.107], [2.25, 9.524, 11.937], [0.1, 11.398, 12.347], [-0.081, 5.025, 12.351], [2.245, 3.346, 12.375], [-2.229, 5.108, 14.413], [2.237, 8.501, 14.625], [-2.234, 8.064, 14.645], [0.03, 5.271, 16.548], [0.005, 8.47, 16.518], [-0.032, 11.645, 16.543], [-0.002, 2.096, 16.523], [2.234, 3.726, 18.061], [2.235, 6.851, 18.071], [-2.234, 3.755, 18.128], [-2.236, 6.828, 18.152], [0.011, 5.295, 19.863], [-0.01, 11.672, 19.863], [0.001, 8.481, 19.731], [-0.003, 2.105, 19.733], [2.233, 6.904, 21.309], [-2.234, 6.895, 21.339], [2.234, 3.677, 21.308], [-2.235, 3.686, 21.335], [0.003, 2.103, 22.925], [0.003, 8.479, 22.925], [0.012, 5.29, 22.927], [-0.014, 11.667, 22.928], [2.236, 3.671, 24.549], [-2.233, 3.68, 24.518], [-2.234, 6.893, 24.516], [2.234, 6.901, 24.548]]}, "structure_relaxed_in_r2scan": {"lattice_angstrom": [[4.468, 6.376, 0.0], [-4.468, 6.376, 0.0], [0.01, -0.049, 43.606]], "species": ["In", "In", "Sc", "Sc", "In", "In", "In", "In", "In", "Sc", "In", "Sc", "Te", "Te", "Sc", "Te", "Te", "Cd", "Cd", "Zn", "Te", "Zn", "Te", "Te", "Cd", "Te", "Cd", "Zn", "Te", "Zn", "Te", "Te", "Cd", "Te", "Cd", "Zn", "Te", "Zn", "Te", "Te", "Cd", "Te", "Cd", "Zn", "Te", "Zn", "Te", "Te", "Cd", "Te", "Cd", "Te", "Zn", "Zn", "Te", "Cd", "Te", "Te", "Cd", "Sc", "Te", "Te", "In", "Sc", "In", "Sc", "In", "In", "In", "In", "Sc", "Sc", "In", "In", "In", "In", "In", "In", "Sc", "Sc", "In", "In", "In", "In", "In", "In"], "cartesian_positions_angstrom": [[-0.017, 2.156, -17.482], [-0.003, 8.532, -17.482], [-0.001, 5.353, -17.632], [-0.019, 11.73, -17.632], [-2.244, 6.875, -15.919], [-2.244, 3.809, -15.888], [2.225, 6.886, -15.831], [2.225, 3.783, -15.818], [0.016, 5.283, -14.381], [-0.005, 2.126, -14.317], [-0.036, 11.658, -14.378], [-0.012, 8.502, -14.316], [2.226, 8.465, -12.385], [-2.242, 8.027, -12.415], [-2.242, 5.062, -12.28], [-0.08, 5.012, -10.128], [0.071, 11.386, -10.125], [2.229, 3.319, -10.139], [-2.236, 3.176, -9.703], [-4.374, 6.351, -7.844], [-2.236, 7.933, -7.872], [-0.099, 6.35, -7.844], [2.232, 7.701, -7.71], [0.0, 11.288, -5.585], [2.234, 3.188, -5.585], [0.0, 4.912, -5.585], [2.234, 9.564, -5.585], [-4.468, 6.376, -3.351], [-2.234, 7.841, -3.351], [0.0, 6.376, -3.351], [2.234, 7.841, -3.351], [0.0, 11.288, -1.117], [2.234, 3.188, -1.117], [0.0, 4.912, -1.117], [2.234, 9.564, -1.117], [-4.468, 6.376, 1.117], [-2.234, 7.841, 1.117], [0.0, 6.376, 1.117], [2.234, 7.841, 1.117], [0.0, 11.288, 3.351], [2.234, 3.188, 3.351], [0.0, 4.912, 3.351], [2.234, 9.564, 3.351], [-4.468, 6.376, 5.585], [-2.234, 7.841, 5.585], [0.0, 6.376, 5.585], [2.234, 7.841, 5.585], [0.024, 11.294, 7.818], [2.238, 3.207, 7.813], [-0.016, 4.919, 7.818], [2.238, 9.557, 7.804], [2.239, 7.701, 9.936], [-4.361, 6.36, 10.076], [-0.096, 6.36, 10.078], [-2.229, 7.947, 10.101], [2.242, 9.554, 11.927], [0.084, 11.39, 12.353], [-0.072, 5.016, 12.356], [2.24, 3.326, 12.37], [-2.232, 5.062, 14.508], [2.236, 8.462, 14.609], [-2.233, 8.024, 14.638], [0.027, 5.255, 16.609], [-0.001, 8.473, 16.542], [-0.026, 11.63, 16.608], [0.003, 2.097, 16.543], [2.234, 3.748, 18.048], [2.235, 6.851, 18.057], [-2.233, 3.773, 18.118], [-2.233, 6.839, 18.144], [0.01, 5.312, 19.863], [-0.008, 11.689, 19.863], [0.007, 8.492, 19.711], [-0.006, 2.115, 19.711], [2.234, 6.924, 21.296], [-2.234, 6.919, 21.314], [2.234, 3.67, 21.28], [-2.233, 3.678, 21.301], [0.0, 2.119, 22.919], [-0.0, 8.495, 22.919], [0.002, 5.307, 22.919], [-0.001, 11.684, 22.919], [2.234, 3.666, 24.558], [-2.234, 3.674, 24.536], [-2.234, 6.914, 24.523], [2.234, 6.92, 24.54]]}}, {"contact_face": "(100)", "contact_strains_percent": [5.6, 0.4], "area_angstrom2": 85.5, "formula": "Cd15In38Sc17Te37Zn16", "electron_barrier_eV": 0.34, "hole_barrier_eV": 1.13, "interface_energy_J_per_m2": 0.12, "rough_electron_barriers_at_the_semiconductors_upper_and_lower_faces_from_the_field_in_its_middle_eV": [0.46, 0.23], "k_mesh": [4, 2, 1], "largest_force_eV_per_angstrom": 0.055, "relaxation_settled": true, "thickest_mixed_layer_angstrom": 2.9, "contact_atoms": 55, "contact_atoms_over_3.6_angstrom_from_the_semiconductors": 36, "structure_from_the_learned_potential": {"lattice_angstrom": [[0.0, 6.376, 0.0], [-13.403, 0.0, 0.0], [4.212, -1.07, 41.256]], "species": ["In", "In", "In", "In", "In", "In", "In", "In", "Zn", "Sc", "Sc", "Sc", "In", "In", "In", "Te", "Te", "Sc", "Te", "Te", "Sc", "Te", "Te", "Cd", "Te", "Cd", "Cd", "Zn", "Te", "Zn", "Te", "Zn", "Te", "Te", "Cd", "Te", "Cd", "Te", "Cd", "Zn", "Te", "Zn", "Te", "Zn", "Te", "Te", "Cd", "Te", "Cd", "Te", "Cd", "Zn", "Te", "Zn", "Te", "Zn", "Te", "Te", "Cd", "Te", "Cd", "Te", "Cd", "Zn", "Te", "Zn", "Te", "Zn", "Te", "Te", "Cd", "Te", "Cd", "Te", "Cd", "Zn", "Zn", "Zn", "Te", "Te", "Te", "Te", "Te", "Te", "Sc", "Sc", "In", "In", "In", "Sc", "Sc", "In", "In", "In", "In", "In", "In", "In", "In", "Sc", "Sc", "Sc", "Sc", "In", "In", "In", "In", "In", "In", "In", "In", "In", "In", "In", "In", "Sc", "Sc", "Sc", "Sc", "In", "In", "In", "In"], "cartesian_positions_angstrom": [[-10.102, 2.453, -16.972], [-3.827, 5.615, -16.953], [-0.299, 5.549, -16.913], [-0.452, 2.344, -16.842], [-3.667, 2.565, -16.885], [-10.387, 5.775, -16.808], [-6.95, 2.678, -16.791], [-7.123, 5.816, -16.672], [-5.318, 1.015, -15.098], [-11.866, 3.516, -14.972], [-2.245, 0.73, -14.903], [-8.722, 1.327, -14.553], [-9.109, 4.602, -14.329], [-3.308, 4.024, -14.255], [-6.344, 3.781, -13.926], [-0.148, 5.385, -13.845], [-11.086, 1.934, -12.651], [-4.681, 6.168, -12.558], [-2.623, 1.739, -12.317], [-7.01, 1.326, -12.235], [-11.222, 5.516, -12.134], [-9.037, 5.043, -10.172], [-13.277, 4.986, -10.07], [-6.826, 3.225, -10.093], [-4.515, 4.905, -9.992], [-2.152, 3.3, -9.992], [-11.1, 3.097, -9.923], [-8.929, -0.048, -7.814], [-11.161, 1.411, -7.778], [-4.491, 0.041, -7.773], [-6.74, 1.484, -7.852], [-13.395, -0.03, -7.785], [-2.215, 1.464, -7.854], [-8.936, 4.912, -5.585], [-11.169, 3.188, -5.585], [-4.468, 4.912, -5.585], [-6.702, 3.188, -5.585], [-13.403, 4.912, -5.585], [-2.234, 3.188, -5.585], [-8.936, 0.0, -3.351], [-11.169, 1.464, -3.351], [-4.468, 0.0, -3.351], [-6.702, 1.464, -3.351], [-13.403, 0.0, -3.351], [-2.234, 1.464, -3.351], [-8.936, 4.912, -1.117], [-11.169, 3.188, -1.117], [-4.468, 4.912, -1.117], [-6.702, 3.188, -1.117], [-13.403, 4.912, -1.117], [-2.234, 3.188, -1.117], [-8.936, 0.0, 1.117], [-11.169, 1.464, 1.117], [-4.468, 0.0, 1.117], [-6.702, 1.464, 1.117], [-13.403, 0.0, 1.117], [-2.234, 1.464, 1.117], [-8.936, 4.912, 3.351], [-11.169, 3.188, 3.351], [-4.468, 4.912, 3.351], [-6.702, 3.188, 3.351], [-13.403, 4.912, 3.351], [-2.234, 3.188, 3.351], [-8.936, 0.0, 5.585], [-11.169, 1.464, 5.585], [-4.468, 0.0, 5.585], [-6.702, 1.464, 5.585], [-13.403, 0.0, 5.585], [-2.234, 1.464, 5.585], [-8.924, 4.827, 7.723], [-11.168, 3.089, 7.915], [-4.466, 4.891, 7.77], [-6.671, 3.104, 7.899], [-13.412, 4.83, 7.726], [-2.256, 3.104, 7.9], [-13.398, 0.004, 9.826], [-8.939, 0.003, 9.821], [-4.462, 0.029, 9.919], [-11.17, 1.401, 10.239], [-6.717, 1.47, 10.27], [-2.216, 1.475, 10.276], [-4.469, 4.361, 11.748], [-9.044, 4.523, 11.788], [-13.31, 4.529, 11.797], [-6.765, 3.046, 12.876], [-2.176, 3.043, 12.891], [-11.166, 2.733, 13.388], [-7.655, 0.056, 13.517], [-1.311, 0.054, 13.532], [-11.178, 5.917, 13.514], [-4.485, -0.076, 13.843], [-12.852, 1.3, 15.623], [-9.506, 1.292, 15.624], [-6.257, 4.642, 15.627], [-2.73, 4.637, 15.634], [-12.878, 4.499, 15.658], [-9.506, 4.499, 15.668], [-2.882, 1.677, 15.696], [-6.102, 1.676, 15.684], [-4.495, 6.275, 17.783], [-1.065, 3.018, 17.906], [-11.172, 6.178, 18.012], [-7.911, 3.009, 17.892], [-4.509, 3.128, 17.891], [-1.138, 6.221, 17.758], [-11.19, 2.994, 17.885], [-7.833, 6.206, 17.783], [-2.83, 1.476, 19.985], [-12.899, 4.619, 20.057], [-9.49, 1.414, 20.061], [-6.204, 4.642, 20.025], [-6.175, 1.442, 20.008], [-2.804, 4.679, 19.98], [-12.893, 1.41, 20.068], [-9.46, 4.59, 20.103], [-4.442, 6.252, 22.084], [-1.221, 3.072, 22.158], [-11.21, 6.144, 22.167], [-7.752, 2.974, 22.286], [-4.463, 3.122, 22.233], [-1.216, 6.262, 22.281], [-11.194, 2.952, 22.2], [-7.823, 6.227, 22.279]]}, "structure_relaxed_in_r2scan": {"lattice_angstrom": [[0.0, 6.376, 0.0], [-13.403, 0.0, 0.0], [4.203, -1.064, 41.233]], "species": ["In", "In", "In", "In", "In", "In", "In", "In", "Zn", "Sc", "Sc", "Sc", "In", "In", "In", "Te", "Te", "Sc", "Te", "Te", "Sc", "Te", "Te", "Cd", "Te", "Cd", "Cd", "Zn", "Te", "Zn", "Te", "Zn", "Te", "Te", "Cd", "Te", "Cd", "Te", "Cd", "Zn", "Te", "Zn", "Te", "Zn", "Te", "Te", "Cd", "Te", "Cd", "Te", "Cd", "Zn", "Te", "Zn", "Te", "Zn", "Te", "Te", "Cd", "Te", "Cd", "Te", "Cd", "Zn", "Te", "Zn", "Te", "Zn", "Te", "Te", "Cd", "Te", "Cd", "Te", "Cd", "Zn", "Zn", "Zn", "Te", "Te", "Te", "Te", "Te", "Te", "Sc", "Sc", "In", "In", "In", "Sc", "Sc", "In", "In", "In", "In", "In", "In", "In", "In", "Sc", "Sc", "Sc", "Sc", "In", "In", "In", "In", "In", "In", "In", "In", "In", "In", "In", "In", "Sc", "Sc", "Sc", "Sc", "In", "In", "In", "In"], "cartesian_positions_angstrom": [[-10.129, 2.462, -16.974], [-3.814, 5.614, -16.947], [-0.275, 5.558, -16.936], [-0.426, 2.33, -16.792], [-3.68, 2.575, -16.871], [-10.379, 5.777, -16.805], [-6.941, 2.651, -16.785], [-7.143, 5.82, -16.679], [-5.289, 0.988, -15.061], [-11.863, 3.502, -14.964], [-2.283, 0.73, -14.906], [-8.732, 1.376, -14.576], [-9.148, 4.662, -14.318], [-3.322, 4.023, -14.252], [-6.405, 3.824, -13.951], [-0.159, 5.391, -13.862], [-11.064, 1.96, -12.62], [-4.661, 6.14, -12.552], [-2.617, 1.731, -12.296], [-6.998, 1.309, -12.243], [-11.213, 5.518, -12.191], [-9.006, 5.029, -10.167], [-13.295, 4.997, -10.077], [-6.798, 3.209, -10.131], [-4.496, 4.881, -9.947], [-2.139, 3.294, -9.994], [-11.108, 3.135, -9.922], [-8.925, -0.051, -7.84], [-11.155, 1.417, -7.778], [-4.495, 0.054, -7.787], [-6.738, 1.493, -7.848], [-13.39, -0.028, -7.808], [-2.212, 1.466, -7.838], [-8.936, 4.912, -5.585], [-11.169, 3.188, -5.585], [-4.468, 4.912, -5.585], [-6.702, 3.188, -5.585], [-13.403, 4.912, -5.585], [-2.234, 3.188, -5.585], [-8.936, 0.0, -3.351], [-11.169, 1.464, -3.351], [-4.468, 0.0, -3.351], [-6.702, 1.464, -3.351], [-13.403, 0.0, -3.351], [-2.234, 1.464, -3.351], [-8.936, 4.912, -1.117], [-11.169, 3.188, -1.117], [-4.468, 4.912, -1.117], [-6.702, 3.188, -1.117], [-13.403, 4.912, -1.117], [-2.234, 3.188, -1.117], [-8.936, 0.0, 1.117], [-11.169, 1.464, 1.117], [-4.468, 0.0, 1.117], [-6.702, 1.464, 1.117], [-13.403, 0.0, 1.117], [-2.234, 1.464, 1.117], [-8.936, 4.912, 3.351], [-11.169, 3.188, 3.351], [-4.468, 4.912, 3.351], [-6.702, 3.188, 3.351], [-13.403, 4.912, 3.351], [-2.234, 3.188, 3.351], [-8.936, 0.0, 5.585], [-11.169, 1.464, 5.585], [-4.468, 0.0, 5.585], [-6.702, 1.464, 5.585], [-13.403, 0.0, 5.585], [-2.234, 1.464, 5.585], [-8.929, 4.821, 7.709], [-11.169, 3.081, 7.941], [-4.465, 4.891, 7.765], [-6.675, 3.112, 7.911], [-13.408, 4.822, 7.71], [-2.256, 3.11, 7.914], [-13.392, -0.018, 9.839], [-8.944, -0.013, 9.833], [-4.463, 0.031, 9.932], [-11.168, 1.393, 10.251], [-6.723, 1.47, 10.244], [-2.208, 1.469, 10.252], [-4.464, 4.357, 11.764], [-9.058, 4.532, 11.834], [-13.289, 4.522, 11.839], [-6.766, 3.037, 12.884], [-2.17, 3.026, 12.905], [-11.164, 2.719, 13.474], [-7.617, 0.095, 13.485], [-1.334, 0.086, 13.506], [-11.185, 5.947, 13.537], [-4.484, -0.156, 13.942], [-12.898, 1.334, 15.64], [-9.457, 1.317, 15.638], [-6.313, 4.621, 15.647], [-2.668, 4.62, 15.666], [-12.856, 4.537, 15.694], [-9.528, 4.514, 15.685], [-2.872, 1.662, 15.7], [-6.095, 1.671, 15.684], [-4.503, 6.27, 17.77], [-1.022, 3.032, 17.916], [-11.171, 6.204, 18.0], [-7.95, 3.026, 17.896], [-4.5, 3.129, 17.865], [-1.142, 6.23, 17.77], [-11.182, 3.017, 17.862], [-7.818, 6.217, 17.782], [-2.833, 1.468, 19.972], [-12.861, 4.616, 20.061], [-9.494, 1.419, 20.06], [-6.178, 4.636, 20.006], [-6.176, 1.434, 19.979], [-2.81, 4.688, 19.974], [-12.885, 1.397, 20.064], [-9.47, 4.614, 20.09], [-4.445, 6.266, 22.059], [-1.223, 3.073, 22.124], [-11.212, 6.156, 22.185], [-7.75, 2.992, 22.224], [-4.469, 3.131, 22.23], [-1.205, 6.252, 22.29], [-11.188, 2.949, 22.215], [-7.818, 6.234, 22.269]]}}], "notes_on_the_results": {"notes": ["in cells 1 and 2 the two interfaces together are rich in the semiconductor's anions, as the search could choose among a face's endings and add atoms; a real contact with fewer to draw on could have another barrier", "in 1 of its 2 cells the two crystals have mixed, so the interface isn't abrupt: the barrier there is that of the mixed layer found, and not of the contact's own crystal and face, and the interface energy includes the heat of that reaction, as far as this thin cell and short search let it go", "the search could add or remove atoms at the chemical potentials given, as if from a reservoir, and the interface energy includes what that gained; had the two crystals been their only source, with pure elements left over or the alloy's proportions shifted, the same cells would give 0.63 J/m², or less if those elements reacted in turn"]}, "run_times": ["structure search with the learned potential PET-MAD, 3 runs (86 to 131 atoms): 502 to 616 s each on 16 vCPUs (AMD EPYC).", "r²SCAN relaxation of a contact's cell in our DFT code, 2 runs (86 to 123 atoms): 72 to 101 s each on 16 vCPUs (AMD EPYC).", "r²SCAN single point of a contact's cell in our DFT code (86 atoms): 75 s on 16 vCPUs (AMD EPYC).", "r²SCAN single point of the bulk semiconductor in our DFT code (4 atoms): 4 s on 16 vCPUs (AMD EPYC).", "r²SCAN single points of the bulk references in our DFT code, 3 runs (1 to 4 atoms): 5 to 10 s each on 8 vCPUs (AMD EPYC, Intel Xeon).", "r²SCAN single points of the bulk references in our DFT code, 4 runs (2 to 3 atoms): 3 to 6 s each on 16 vCPUs (AMD EPYC).", "r²SCAN single point of a contact's cell in our DFT code (123 atoms): 50 s on 32 vCPUs (AMD EPYC)."]}